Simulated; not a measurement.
{"formula": "LaPd2SnAs", "space_group": "P4/nmm", "property": "Mössbauer parameters", "of": {"nucleus": "119Sn"}, "method": {"name": "r²SCAN", "program": "dft", "known_error": "In our tests its isomer shifts missed 27 measured ones by 0.12 mm/s on average, and its splittings were typically a quarter off, and too large for tin(II)."}, "notes": ["The parameters are for atoms at rest. Velocities are for the γ ray of 23.87 keV. The splitting has the sign of eQVzz, for the excited level's tabulated quadrupole moment Q of −132 mb (Stone, IAEA, INDC(NDS)-0833, 2021).", "The isomer shift is against CaSnO₃ or SnO₂, from the density at the nucleus by a straight line that is fitted to the measured shifts of 27 sites. How well it ranks similar crystals hasn't been tested.", "Spin–orbit coupling is left out, which can move the gradients at and beside Sn. In our tests it moved some heavy elements' by next to nothing, and Bi's in Bi₂Se₃ by over half."], "structure": {"origin_choice": 2, "cell": {"a": 4.62, "c": 10.05}, "sites": [["La", "2c", 0.25, 0.25, 0.2682], ["Pd", "2a", 0.75, 0.25, 0], ["Pd", "2c", 0.25, 0.25, 0.6037], ["Sn", "2c", 0.25, 0.25, 0.8675], ["As", "2b", 0.75, 0.25, 0.5]], "relaxed_in": "r²SCAN", "starting_structure": "a calculated one from the Open Quantum Materials Database"}, "values": {"sites": {"Sn": {"isomer_shift_mm_per_s": 1.73, "quadrupole_splitting_mm_per_s": -0.14, "Vzz_1e21_V_per_m2": 1.71, "asymmetry": 0, "Vzz_axis": "along c (towards a neighbouring Pd)"}}}, "ground_state": {"method": "r²SCAN", "program": "dft", "energy_above_hull_meV_per_atom": 124, "magnetic_order": "none"}, "notes_on_the_results": {"notes": ["By Löwdin's projections, Sn's valence shell holds 1.39 s and 2.91 p electrons, of which the p orbital along the axis of Vzz holds 0.95 electrons, and the two across it 0.98 each on average. These counts move charge from anions to cations, so they compare only between sites with like neighbours, and to about 0.03 electron. In our tests an imbalance of under 0.2 electron followed the gradient poorly. In a few test crystals an s electron was worth about +3.6 mm/s of shift, and a p electron −0.4."]}, "run_times": {"this_property": ["r²SCAN single point with electric field gradients, 2 runs (10 atoms): 16 s (968 k-points) and 39 s (1,800 k-points) on 16 vCPUs (Intel Xeon).", "r²SCAN single point (10 atoms, 432 k-points): 75 s on 4 vCPUs (Intel Xeon).", "Together these used 20 vCPU-minutes."]}}